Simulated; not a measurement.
{"formula": "Sr2CuH6", "space_group": "I4/mmm", "property": "relaxed structure and formation energy", "method": {"name": "r²SCAN", "program": "dft", "known_error": "On compounds other than oxides and halides in our tests, it missed measured formation enthalpies by 0.06 eV per atom and volumes by 1.6% on average. Its competing phases and elements may have used any of our builds. Put on one zero, their energies agreed within 0.13 meV per atom in nine of ten, but about one magnetic run in fifty ended in another state."}, "notes": ["A learned potential took the relaxation's first steps, and DFT finished it. No distortion of lower symmetry was looked for, except any that an order of spins or orbitals brings, so the crystal may be unstable against one.", "The hull is built from a list of measured and predicted phases of these elements, in the same method. Most of those were relaxed by a learned potential and then loosely by DFT, which in a few left the potential's cell as it was.", "In our tests the cohesive energies of 22 transition metals missed by 0.4 eV per atom on average, and a compound carries its elements' errors in proportion.", "The states at the Fermi level are averaged over about 0.1 eV.", "The formation energy leaves out zero-point energy, which matters with so much hydrogen.", "A label such as H1 counts that element's sites, in the structure's order.", "The formation energy is relative to fcc Sr (ferromagnetic in r²SCAN, unlike the real metal; the moments lower that metal by about 8 meV per Sr atom), fcc Cu and H₂ molecules."], "structure": {"cell": {"a": 3.821, "c": 13.776}, "sites": [["Sr", "4e", 0, 0, 0.3558], ["Cu", "2a", 0, 0, 0], ["H", "4c", 0, 0.5, 0], ["H", "4d", 0, 0.5, 0.25], ["H", "4e", 0, 0, 0.1137]], "relaxed_in": "r²SCAN", "before_relaxation": {"source": "a calculated one from the Materials Project", "space_group": "Cmce", "cell": {"a": 13.577, "b": 5.456, "c": 5.463}, "sites": [["Sr", "8d", 0.355, 0, 0], ["Cu", "4a", 0, 0, 0], ["H", "8d", 0.1163, 0, 0], ["H", "8e", 0.25, 0.2499, 0.25], ["H", "8f", 0, 0.2377, 0.238]]}}, "values": {"formation_energy_eV_per_atom": -0.425, "energy_above_hull_meV_per_atom": 40, "cohesive_energy_eV_per_atom": 2.81, "band_gap_eV": 0.0, "states_at_fermi_level_per_eV_per_atom": 0.12, "unenhanced_sommerfeld_coefficient_mJ_per_K2_per_mol_of_atoms": 0.28, "density_g_per_cm3": 4.04, "volume_Å3_per_atom": 11.17, "magnetic_order": "none", "dimensions_of_bonding": 3, "is_polar": false, "nearest_neighbours_Å": {"Cu–H": 1.57, "Sr–H": 2.4}, "neighbours": {"Sr": "12 H (4 at 2.40, 4 at 2.73 and 4 at 2.76 Å) [SrH₁₂ cuboctahedron]", "Cu": "6 H (2 at 1.57 and 4 at 1.91 Å) [CuH₆ octahedron, uneven bonds]", "H1": "2 Cu at 1.91 Å (180° apart) and 4 Sr at 2.76 Å", "H2": "4 Sr at 2.40 Å", "H3": "1 Cu at 1.57 Å and 4 Sr at 2.73 Å"}, "shortest_distances_of_other_pairs_Å": {"Sr–Cu": 3.35, "Sr–Sr": 3.82, "Cu–Cu": 3.82}, "lowest_mixture_of_other_formulas": [{"formula": "Sr2CuH5", "space_group": "Cmcm", "share_of_atoms": 0.889, "formation_energy_eV_per_atom": -0.523, "structure_is_from": "our own calculations"}, {"formula": "H2", "share_of_atoms": 0.111}], "energy_above_that_mixture_meV_per_atom": 40}, "notes_on_the_results": {"notes": ["The crystal's relaxation began in space group Cmce with 18 atoms in the primitive cell, and ended within 0.03 Å of the higher symmetry of space group I4/mmm.", "Through its 12 H, Sr shares faces with 5 Sr and 4 Cu, edges with 4 Sr, and corners with 8 Sr. Through its 6 H, Cu shares faces with 8 Sr, and corners with 4 Cu (Cu–H–Cu 180°).", "No other structure of this formula was found to lie lower.", "No moments survive from a start with parallel spins."]}, "run_times": {"relaxation_and_ground_state": ["r²SCAN single point, 6 runs: from 7 s (9 atoms, 400 k-points, spin-polarised, light settings) to 47 s (18 atoms, 75 k-points, spin-polarised) on 4 vCPUs (Intel Xeon), summing to 1.8 min.", "r²SCAN single point, 2 runs (18 atoms): 4 s (160 k-points, spin-polarised, light settings) and 12 s (480 k-points) on 16 vCPUs.", "r²SCAN relaxation, 2 runs: 8 s (9 atoms, 972 k-points, 4 steps) and 9 s (18 atoms, 200 k-points, 7 steps) on 16 vCPUs (Intel Xeon).", "r²SCAN relaxation (9 atoms, 400 k-points, 2 steps): 9 s on 4 vCPUs (Intel Xeon).", "r²SCAN single point with band energies (9 atoms, 400 k-points, bands at 210 k-points): 20 s on 4 vCPUs (Intel Xeon).", "Together these used 18 vCPU-minutes."]}}